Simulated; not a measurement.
{"formula": "NiPt8Cu2", "space_group": "C2/m", "property": "relaxed structure and formation energy", "method": {"name": "r²SCAN", "program": "dft", "known_error": "On magnetic metals in our tests, it missed measured formation enthalpies by 0.08 eV per atom and volumes by 2% on average. Its competing phases and elements may have used any of our builds. Put on one zero, their energies agreed within 0.13 meV per atom in nine of ten, but about one magnetic run in fifty ended in another state."}, "notes": ["A learned potential took the relaxation's first steps, and DFT finished it. No distortion of lower symmetry was looked for, except any that an order of spins or orbitals brings, so the crystal may be unstable against one.", "The values with spin–orbit coupling rest on a further run, with no atom moved and the spins started along c. All the others leave it out.", "The hull is built from a list of measured and predicted phases of these elements, in the same method. Most of those were relaxed by a learned potential and then loosely by DFT, which in a few left the potential's cell as it was.", "In our tests the cohesive energies of 22 transition metals missed by 0.4 eV per atom on average, and a compound carries its elements' errors in proportion.", "The states at the Fermi level are averaged over about 0.1 eV.", "A label such as Pt1 counts that element's sites, in the structure's order.", "The formation energy is relative to ferromagnetic fcc Ni, fcc Pt and fcc Cu.", "Our list of phases has no other structure of this formula, so none was compared.", "r²SCAN can give a metal moments that are too large, or that the real one lacks, and can choose the wrong order."], "caution": "Some of these results are doubtful; see the notes after them.", "values": {"formation_energy_eV_per_atom": -0.099, "energy_above_hull_meV_per_atom": 38, "cohesive_energy_eV_per_atom": 5.36, "band_gap_eV": 0.0, "states_at_fermi_level_per_eV_per_atom": 0.97, "unenhanced_sommerfeld_coefficient_mJ_per_K2_per_mol_of_atoms": 2.29, "density_g_per_cm3": 18.37, "volume_Å3_per_atom": 14.35, "magnetic_order": "ferromagnetic", "kind_of_order_is_decided_in_this_method": false, "net_moment_μB_per_formula_unit": 1.85, "formation_energy_with_spin_orbit_eV_per_atom": -0.09, "band_gap_with_spin_orbit_eV": 0.0, "states_at_fermi_level_with_spin_orbit_per_eV_per_atom": 0.96, "dimensions_of_bonding": 3, "is_polar": false, "nearest_neighbours_Å": {"Pt–Cu": 2.65, "Pt–Pt": 2.67, "Ni–Pt": 2.68}, "neighbours": {"Ni": "12 Pt at 2.68 to 2.75 Å [cuboctahedron]", "Pt1": "3 Cu (1 at 2.65 and 2 at 2.71 Å), 8 Pt at 2.67 to 2.87 Å and 1 Ni at 2.68 Å [cuboctahedron]", "Pt2": "8 Pt (4 at 2.71, 3 at 2.74 and 1 at 2.78 Å), 3 Cu (1 at 2.72 and 2 at 2.76 Å) and 1 Ni at 2.72 Å [cuboctahedron]", "Pt3": "7 Pt at 2.67 to 2.75 Å, 3 Cu (1 at 2.69 and 2 at 2.73 Å) and 2 Ni at 2.73 Å [cuboctahedron]", "Pt4": "1 Cu at 2.70 Å, 9 Pt at 2.71 to 2.78 Å and 2 Ni at 2.75 Å [cuboctahedron]", "Cu": "10 Pt at 2.65 to 2.76 Å and 2 Cu at 2.71 Å [cuboctahedron]"}, "shortest_distances_of_other_pairs_Å": {"Ni–Cu": 3.84, "Ni–Ni": 3.87}, "lowest_mixture_of_other_formulas": [{"formula": "Pt3Cu", "space_group": "Cmmm", "share_of_atoms": 0.727, "formation_energy_eV_per_atom": -0.141, "structure_is_from": "Alexandria"}, {"formula": "NiPt2", "space_group": "I4/mmm", "share_of_atoms": 0.273, "formation_energy_eV_per_atom": -0.125, "structure_is_from": "Alexandria"}], "energy_above_that_mixture_meV_per_atom": 38}, "structure": {"cell": {"a": 13.882, "b": 3.872, "c": 6.099, "beta": 105.66}, "sites": [["Ni", "2a", 0, 0, 0], ["Pt", "4i", 0.0942, 0, 0.4451], ["Pt", "4i", 0.182, 0, 0.9122], ["Pt", "4i", 0.3638, 0, 0.8155], ["Pt", "4i", 0.4521, 0, 0.2736], ["Cu", "4i", 0.2728, 0, 0.3668]], "relaxed_in": "r²SCAN", "before_relaxation": {"source": "a calculated one from the Alexandria database", "space_group": "C2/m", "cell": {"a": 13.98, "b": 3.907, "c": 6.138, "beta": 105.22}, "sites": [["Ni", "2a", 0, 0, 0], ["Pt", "4i", 0.0944, 0, 0.448], ["Pt", "4i", 0.1813, 0, 0.9115], ["Pt", "4i", 0.363, 0, 0.8141], ["Pt", "4i", 0.4529, 0, 0.2709], ["Cu", "4i", 0.2727, 0, 0.3664]]}}, "notes_on_the_results": {"notes": ["The magnetic order is undecided, since the lowest states are too close to rank with confidence."]}, "run_times": {"relaxation_and_ground_state": ["The learned potential PET-OMat, first guess at the structure, which DFT may not use (11 atoms): 10 s on 4 vCPUs (AMD EPYC).", "r²SCAN single point, 2 runs (11 atoms): 23 s (72 k-points, spin-polarised) and 24 s (336 k-points, light settings) on 4 vCPUs (AMD EPYC).", "r²SCAN single point, 14 runs (spin-polarised): from 16 s (11 atoms, 360 k-points, light settings) to 91 s (44 atoms, 80 k-points, light settings) on 16 vCPUs (AMD EPYC), summing to 10 min.", "r²SCAN relaxation (11 atoms, 240 k-points, spin-polarised, 5 steps): 26 s on 16 vCPUs (AMD EPYC).", "r²SCAN single point with band energies (11 atoms, 588 k-points, bands at 404 k-points, spin-polarised): 60 s on 16 vCPUs (AMD EPYC).", "r²SCAN single point with density of states (11 atoms, 135 k-points, 1,080-point k-mesh for the density of states, spin-polarised): 28 s on 16 vCPUs (AMD EPYC).", "r²SCAN+SOC single point with density of states (11 atoms, 135 k-points, 1,080-point k-mesh for the density of states): 90 s on 16 vCPUs (AMD EPYC).", "Together these used 3.7 vCPU-hours."]}}